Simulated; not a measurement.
{"formula": "Fe4Pt", "space_group": "I4/m", "property": "dilute substitutional solute", "of": {"solute": "Cu"}, "method": {"name": "r²SCAN supercell, relaxed in a fixed cell and corrected for its strain", "program": "dft", "known_error": "In pure non-magnetic metals, plain r²SCAN missed 22 measured heats of solution by 0.13 eV on average and up to 0.5, 32 changes of volume by 0.6 Å³ and up to 3.8, with transition metals' the worst, and 18 bindings with a vacancy by 0.07 eV and up to 0.2, and all three heats at saturation were 0.3 to 0.7 eV too high; no compound was checked; no magnet was checked in this functional."}, "notes": ["One atom of Cu took the place of one of Pt or Fe in a ferromagnetic supercell of 60 atoms that repeats every 9.3 Å, and the atoms were relaxed in the fixed cell. Each of two unlike sites was calculated.", "The values leave out spin–orbit coupling.", "The remaining notes are on the crystal's structure and ground state.", "r²SCAN puts the magnetic metals Cr, Fe and Co too low in energy beside many of their compounds, so one that has been made can seem unstable, most of all where that element is among its competing phases.", "r²SCAN can give a metal moments that are too large, or that the real one lacks, and can choose the wrong order."], "structure": {"cell": {"a": 6.597, "c": 2.901}, "sites": [["Fe", "8h", 0.1899, 0.3944, 0], ["Pt", "2a", 0, 0, 0]], "relaxed_in": "r²SCAN", "starting_structure": "a calculated one from the Alexandria database"}, "values": {"replaces": "Pt", "heat_of_solution_from_its_element_eV": 0.48, "chemical_potential_of_the_replaced_atom_for_that_heat_from_its_element_eV": -0.64, "heat_of_solution_at_saturation_eV": 0.48, "change_of_volume_Å3_per_solute_atom": -3.3}, "ground_state": {"method": "r²SCAN", "program": "dft", "energy_above_hull_meV_per_atom": 5, "magnetic_order": "ferromagnetic"}, "notes_on_the_results": {"notes": ["Its heat of solution on Pt is 0.48 eV, counted from fcc Cu (space group Fm-3m). That is for the growth of the host that favours the solute most, with a chemical potential, counted from the element at 0 K, of −0.64 eV for Pt, in equilibrium with solid Fe₃Pt from Alexandria and solid Fe₅Pt from Alexandria. The heat would be 0.56 eV on Fe, in the growth that favours each. None of the compounds of Cu that were calculated would form first in that growth, so the heat at saturation is the same. The higher the heat at saturation, the less dissolves.", "With the Cu on Pt, relaxing moves the nearest atoms: 12 Fe by 0.04 Å inwards on average; 2 Pt by 0.03 Å outwards. The Cu stays on the site, and as nearest neighbours has 12 Fe at 2.55 to 2.87 Å and 2 Pt at 2.93 Å. By the cell's stress and the host's bulk modulus, each atom of Cu would shrink the crystal by 3.3 Å³, or 26% of a mean atom's volume. The Cu has next to no moment. It changes the crystal's net moment by −0.81 μB.", "On Fe the Cu would change the volume by +0.0 Å³, and has 9 Fe at 2.49 to 2.89 Å and 3 Pt at 2.63 to 2.84 Å.", "No site between the atoms was calculated. Each cell was relaxed again after the Cu had been pushed 0.3 Å off its place, so that no symmetry could hold it. That gained no more than 0.02 eV. A lower form may still have been missed. Zero-point motion and the entropy of vibrations are left out."]}, "run_times": {"this_property": ["Choice of a supercell: 3 s on 16 vCPUs (AMD EPYC).", "r²SCAN single point, 9 runs (spin-polarised): from 41 s (5 atoms, 2,400 k-points) to 7.9 min (60 atoms, 200 k-points) on 16 vCPUs, summing to 23 min.", "r²SCAN relaxation in a fixed cell, 6 runs (60 atoms, 3×3×3 k-mesh, spin-polarised): from 39 s (4 steps) to 6.4 min (5 steps) on 16 vCPUs, summing to 21 min.", "Together these used 12 vCPU-hours.", "Its runs, timed or not, include those on the perfect crystal, but not any shared ones behind its elements' energies and its competing phases."]}}